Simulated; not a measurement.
{"title": "K dissolved in TiN", "series": ["Guests in TiN, on the Ti site", "K in conducting nitrides, on a metal's site"], "method": "Plane-wave PAW DFT in our DFT code, in a neutral periodic cell of the ideal crystal, of fixed size, at 0 K, with no zero-point energy or spin–orbit coupling. The learned potential PET-OMat-S 1.0 proposed starting structures, and gives none of the values. r²SCAN relaxed them with quicker settings: a 2×2×2 k-mesh, a smearing of 0.2 eV, coarser grids, larger cores for a host's late metals, and plane waves that fade out around 390 eV. r²SCAN's energies are single points at those structures, on a 6×6×6 mesh (interpolated from a coarser one) with that cutoff at 510 eV and a search for lower electronic and magnetic states, and are extrapolated from a smearing of 0.1 eV to none. PBEsol, RPBE and optB86b-vdW gave single points on the coarse mesh, with spin only where r²SCAN has moments and with those structures stretched to each one's own lattice, and take r²SCAN's correction for the mesh.", "definitions": "A solution energy is that of putting one guest atom in the crystal, and is positive where that costs energy. The guest comes from body-centred cubic K. A removed host atom goes to a reservoir at either of two limits. Each is where the host meets that pure element (hexagonal close-packed Ti; N₂ gas) or, if that comes first, where the other element's vacancies cost nothing. Each method has its own limits, which are named as in r²SCAN. These are outer bounds, which ignore antisites, the host's other compounds and any that the guest would form. A relaxation volume is by how much the defect would swell a free crystal, from the cell's pressure. The strain energy is roughly what that swelling would take off the solution energy, and hasn't been taken off. A route's highest saddle includes the making of any vacancy, and so is its activation energy in equilibrium, along its easiest direction. Routes and sites that aren't listed aren't compared, and may be lower.", "known_errors": "These solution energies haven't been checked against measurements. In compounds, activation energies were on average 51% off the measured ones, and 9 of 10 were too high. That misses our mark for the values. In tests, a final mesh 1.6 times as dense moved 9 solution energies by 0.03 eV on average (0.9% of their size, and 0.06 eV at most). Cells of twice the size moved 15 solution energies by 0.05 eV on average (1.4% of their size, and 0.19 eV at most). VASP in our DFT code's place moved 9 solution energies by 0.01 eV on average (0.3% of their size, and 0.03 eV at most).", "host": {"name": "TiN", "structure": "rock salt", "space_group": "Fm-3m (225)", "r²SCAN lattice constants, Å": [4.232, 4.232, 4.232], "r²SCAN bulk modulus, GPa": 296, "supercell": "128 sites, at least 11.97 Å from their images", "formation energy, eV per atom": {"r²SCAN": -1.95, "PBEsol": -1.93, "RPBE": -1.52, "optB86b-vdW": -1.94}, "r²SCAN mean Bader charges, e": {"Ti": 1.83, "N": -1.83}, "r²SCAN chemical potentials, in eV from the pure elements'": {"Ti-rich (where N vacancies cost nothing)": {"Ti": -0.89, "N": -3.01}, "N-rich (where Ti vacancies cost nothing)": {"Ti": -3.11, "N": -0.8}}}, "sites": {"on the Ti site": {"solution energy, eV": {"against pure Ti": {"r²SCAN": 6.87, "PBEsol": 7.13, "RPBE": 6.85, "optB86b-vdW": 6.8}, "Ti-rich (where N vacancies cost nothing)": {"r²SCAN": 5.98, "PBEsol": 6.04, "RPBE": 5.86, "optB86b-vdW": 5.86}, "N-rich (where Ti vacancies cost nothing)": {"r²SCAN": 3.77, "PBEsol": 3.5, "RPBE": 4.1, "optB86b-vdW": 3.34}}, "agreement": "r²SCAN, PBEsol, RPBE and optB86b-vdW put its value against pure Ti from 6.80 to 7.13 eV, a spread of 5% of r²SCAN's value.", "in r²SCAN": {"guest's nearest atoms' distances, Å": {"N": [2.31, 2.31, 2.31, 2.31, 2.31, 2.31]}, "guest's Bader charge, e": 0.59, "guest's Bader volume, Å³": 11.2, "guest's moment, μB": 0.0, "relaxation volume, Å³": 9.8, "those distances in the perfect crystal, Å": {"N": [2.12, 2.12, 2.12, 2.12, 2.12, 2.12]}, "guest's distance from the site, Å": 0.0, "largest move of a host atom, Å": 0.2, "strain energy of the fixed cell, eV": 0.07, "atoms around the guest (x y z from it, Å)": "N 0.00 0.00 2.31; N 2.31 0.00 0.00; N 0.00 0.00 -2.31; N 0.00 2.31 0.00; N 0.00 -2.31 0.00; N -2.31 0.00 0.00; Ti 2.13 0.00 2.13; Ti 0.00 2.13 2.13; Ti -2.13 0.00 -2.13; Ti 0.00 -2.13 -2.13; Ti 2.13 2.13 0.00; Ti -2.13 -2.13 0.00; Ti 2.13 0.00 -2.13; Ti 0.00 2.13 -2.13; Ti 0.00 -2.13 2.13; Ti -2.13 0.00 2.13; Ti -2.13 2.13 0.00; Ti 2.13 -2.13 0.00"}}}, "compared": {"Ti-rich (where N vacancies cost nothing)": {"each route's highest saddle over the guest on its lowest site, eV": {"by Ti vacancies": {"r²SCAN": 5.79, "PBEsol": 6.26, "RPBE": 4.96, "optB86b-vdW": 6.12}}}, "N-rich (where Ti vacancies cost nothing)": {"each route's highest saddle over the guest on its lowest site, or in a pair with a vacancy where that lies lower, eV": {"by Ti vacancies": {"r²SCAN": 3.58, "PBEsol": 3.72, "RPBE": 3.21, "optB86b-vdW": 3.61}}, "such a pair's depth under the lowest site, with its vacancy paid for and with no clusters, eV": {"on Ti sites": {"r²SCAN": 0.01, "PBEsol": 0.0, "RPBE": 0.01, "optB86b-vdW": 0.01}}}}, "run_times": ["r²SCAN relaxation of the perfect supercell, in our DFT code (128 atoms): 56 s on 16 vCPUs (AMD EPYC).", "r²SCAN single points at the full cutoff, on the fine mesh with a search for lower electronic states, and on the coarse mesh, in our DFT code (128 atoms): 344 s on 32 vCPUs (AMD EPYC).", "single points in PBEsol, RPBE, optB86b-vdW, in our DFT code (128 atoms): 128 s on 8 vCPUs (AMD EPYC).", "relaxations of a reference crystal or molecule in each functional, in our DFT code, 8 runs (2 atoms): 6 to 13 s each on 8 vCPUs (AMD EPYC).", "a search for single sites' forms with the learned potential PET-OMat-S 1.0, which only proposes structures (128 atoms): 64 s on 4 vCPUs (AMD EPYC).", "r²SCAN relaxations of one site, in our DFT code (128 atoms): 139 s on 8 vCPUs (Intel Xeon 6975P-C).", "r²SCAN single points at the full cutoff, on the fine mesh with a search for lower electronic states, and on the coarse mesh, in our DFT code (128 atoms): 45 s on one H100.", "single points in PBEsol, RPBE, optB86b-vdW, in our DFT code (128 atoms): 12 s on one H100."]}